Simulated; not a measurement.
{"material": "amorphous Al₀.₆Zr₀.₄O₁.₇ on InAlAs₂", "family": "amorphous insulators on silicon, germanium and other cubic channels", "design": {"channel": "InAlAs2", "host": "Al", "guest": "Zr", "share": 0.4, "nitrogen": 0}, "what": "one periodic stack of amorphous Al₀.₆Zr₀.₄O₁.₇ and InAlAs₂(001), with two interfaces", "formula": "Al58In24Zr23As40O109", "method": "A stack is periodic, with two abrupt interfaces on InAlAs₂(001), and has no native oxide, interlayer, hydrogen or fixed charge. Both of the channel's faces end in Al and In. The insulator has just enough extra anions to take the electrons of the faces' cut bonds. The channel is an unstrained, ordered cell of eight atoms, and not a random alloy. The insulator was melted and quenched between the faces by the learned potential PET-MAD, with every mass set to 25 u, under restraints that keep the channel whole, its back bonds free of anions, the anions apart and the film unpolarised. Then r²SCAN relaxed it for up to about eight steps at one k-point, with the channel's inner planes held, and lined up the two sides by the potentials at their atoms. The insulator's edges are medians over 6 cells of the glass alone, which PET-MAD quenched and r²SCAN relaxed. They are from PBE0 with 1/ε∞ of exact exchange, in one snapshot of PET-MAD's zero-point and 300 K vibrations. The channel's edges are HSE06's at r²SCAN's lattice, with the valence edge raised as spin–orbit coupling raises r²SCAN's. The code is our DFT code, but for the channel's lattice and spin–orbit shift and the glass's ε∞, which are VASP's.", "check_against_measurements": {"summary": "This method failed its check, against internal photoemission from one group on 12 channels and photoemission from seven groups on silicon. Between channels, a change in the insulator's conduction edge over the channel's valence edge was 0.68 eV off (root mean square), where 0.5 was allowed and predicting no change gives 0.70. A change of insulator was 0.69 eV off for electrons, against 0.64, and 0.87 for holes, against 0.92. Without silica, both were about twice as far off as predicting no change. Against internal photoemission, the conduction edges of insulators other than silica lay 0.5 eV too low on silicon, on average, and 0.5 eV too high on germanium. Barriers for holes were 0.7 eV too high on average, and Al₂O₃'s and HfO₂'s on silicon 0.9 to 2.3 eV too high. Nine of the alloy channels weren't compared, SiGe among them. The channel's gap, which the barrier for electrons subtracts, is unchecked, as are the density, the permittivity and the bonds.", "properties": {}}, "caveats": ["The potential feels no long-range field, and it sets where the ions near the interface end up, and so the interface's dipole. Melting eight pairs again in r²SCAN moved their mean barriers by up to 0.7 eV, and the standard errors leave that out.", "A stack has a gap if r²SCAN gives it over 0.3 eV at its one k-point. The others are averaged in, and the mean is unsound if they are the majority.", "By our own rule, a cell is partly crystallised if its cations' strongest Bragg peak is over half a perfect crystal's. Glassy ones have 0.15 to 0.4 of it, and some lie between.", "The hybrid's gaps of these glasses can miss those of real films by about 2 eV either way. Silica's is 9.9 eV against a measured 8.9 (Afanas'ev and Stesmans, 2000)."], "against_photoemission": "This very pair wasn't compared. In the check's Al₂O₃ on InAlAs₂, the insulator's conduction edge over the channel's valence edge is 0.50 eV below one group's measured value, and the barrier for holes is 1.56 eV above what follows from that group's gap of the insulator. This design may miss by another amount.", "this_stack": {"electron_barrier_ev": 2.249, "hole_barrier_ev": 3.027, "r2scan_gap_at_one_k_point_ev": 1.958}, "mean_of_all_stacks": {"electron_barrier_ev": 1.869, "hole_barrier_ev": 3.407, "percent_with_a_gap": 100.0}, "partly_crystallised": false, "strongest_bragg_peak_of_the_cations": 0.178, "mean_atom_of_the_channel_faces": {"bonds_to_insulator_anions": 2.125, "bonds_to_insulator_cations": 0.25, "bonds_along_the_face": 0.0, "share_with_under_four_bonds": 0.0}, "largest_force_left_ev_angstrom": 0.115, "quench_ps": 14.1, "structure_from_learned_potential": {"lattice_angstrom": [[11.771, 0.0, 0.0], [0.0, 11.771, 0.0], [0.0, 0.0, 31.627]], "sites_fractional": [["Al", 0.0182, 0.9805, 0.4791], ["In", 0.2075, 0.2282, 0.4597], ["Al", 0.0402, 0.5292, 0.4673], ["In", 0.2547, 0.7485, 0.4653], ["Al", 0.5188, 0.0054, 0.4686], ["In", 0.7276, 0.2413, 0.4592], ["Al", 0.5301, 0.5447, 0.4669], ["In", 0.7802, 0.7793, 0.461], ["As", 0.1075, 0.3825, 0.4167], ["As", 0.3855, 0.1275, 0.4237], ["As", 0.1159, 0.8749, 0.4202], ["As", 0.3909, 0.6314, 0.4178], ["As", 0.6099, 0.3899, 0.418], ["As", 0.8962, 0.1306, 0.4237], ["As", 0.6166, 0.8781, 0.4166], ["As", 0.8982, 0.6283, 0.4201], ["Al", 0.9934, 0.2509, 0.3722], ["In", 0.252, 0.0007, 0.3741], ["Al", 0.0052, 0.7545, 0.3722], ["In", 0.2545, 0.5033, 0.3723], ["Al", 0.4982, 0.2533, 0.3735], ["In", 0.7592, 0.0097, 0.3741], ["Al", 0.5038, 0.7547, 0.371], ["In", 0.7571, 0.5047, 0.373], ["As", 0.1142, 0.125, 0.3257], ["As", 0.3858, 0.375, 0.3257], ["As", 0.1142, 0.625, 0.3257], ["As", 0.3858, 0.875, 0.3257], ["As", 0.6142, 0.125, 0.3257], ["As", 0.8858, 0.375, 0.3257], ["As", 0.6142, 0.625, 0.3257], ["As", 0.8858, 0.875, 0.3257], ["Al", 0.0, 0.0, 0.2791], ["In", 0.25, 0.25, 0.2791], ["Al", 0.0, 0.5, 0.2791], ["In", 0.25, 0.75, 0.2791], ["Al", 0.5, 0.0, 0.2791], ["In", 0.75, 0.25, 0.2791], ["Al", 0.5, 0.5, 0.2791], ["In", 0.75, 0.75, 0.2791], ["As", 0.1142, 0.375, 0.2326], ["As", 0.3858, 0.125, 0.2326], ["As", 0.1142, 0.875, 0.2326], ["As", 0.3858, 0.625, 0.2326], ["As", 0.6142, 0.375, 0.2326], ["As", 0.8858, 0.125, 0.2326], ["As", 0.6142, 0.875, 0.2326], ["As", 0.8858, 0.625, 0.2326], ["Al", 0.0, 0.25, 0.1861], ["In", 0.25, 0.0, 0.1861], ["Al", 0.0, 0.75, 0.1861], ["In", 0.25, 0.5, 0.1861], ["Al", 0.5, 0.25, 0.1861], ["In", 0.75, 0.0, 0.1861], ["Al", 0.5, 0.75, 0.1861], ["In", 0.75, 0.5, 0.1861], ["As", 0.1142, 0.125, 0.1396], ["As", 0.3858, 0.375, 0.1396], ["As", 0.1142, 0.625, 0.1396], ["As", 0.3858, 0.875, 0.1396], ["As", 0.6142, 0.125, 0.1396], ["As", 0.8858, 0.375, 0.1396], ["As", 0.6142, 0.625, 0.1396], ["As", 0.8858, 0.875, 0.1396], ["Al", 0.9974, 0.9985, 0.0918], ["In", 0.2565, 0.2451, 0.0941], ["Al", 0.9914, 0.5048, 0.0937], ["In", 0.2421, 0.7617, 0.0948], ["Al", 0.5043, 0.9938, 0.0922], ["In", 0.7538, 0.2473, 0.0916], ["Al", 0.5033, 0.4952, 0.0953], ["In", 0.7574, 0.7461, 0.0902], ["As", 0.1106, 0.3757, 0.0544], ["As", 0.389, 0.1175, 0.0471], ["As", 0.1062, 0.8699, 0.0419], ["As", 0.3965, 0.6414, 0.0579], ["As", 0.6034, 0.3621, 0.0473], ["As", 0.8967, 0.1283, 0.0425], ["As", 0.6187, 0.8677, 0.0429], ["As", 0.89, 0.6194, 0.0383], ["Al", 0.0209, 0.2631, 0.9985], ["In", 0.2172, 0.0303, 0.0036], ["Al", 0.0525, 0.7098, 0.9913], ["In", 0.2546, 0.513, 0.0233], ["Al", 0.5154, 0.2179, 0.9951], ["In", 0.7471, 0.0091, 0.0008], ["Al", 0.502, 0.7272, 0.9985], ["In", 0.7113, 0.5127, 0.0027], ["O", 0.3952, 0.3153, 0.5752], ["O", 0.396, 0.532, 0.6141], ["O", 0.5621, 0.1313, 0.5821], ["Al", 0.6609, 0.4246, 0.5335], ["O", 0.151, 0.6106, 0.4875], ["Al", 0.8653, 0.5697, 0.534], ["O", 0.024, 0.9342, 0.7693], ["O", 0.1922, 0.4738, 0.5713], ["O", 0.1742, 0.3859, 0.9192], ["Al", 0.4162, 0.1, 0.6825], ["Al", 0.5187, 0.8396, 0.6158], ["O", 0.948, 0.3429, 0.78], ["O", 0.3298, 0.4651, 0.9672], ["Al", 0.6192, 0.6624, 0.7979], ["O", 0.1164, 0.2896, 0.7084], ["Al", 0.6858, 0.9033, 0.801], ["O", 0.0833, 0.5688, 0.8966], ["O", 0.1646, 0.2809, 0.5243], ["O", 0.1022, 0.1572, 0.59], ["O", 0.3358, 0.6315, 0.5347], ["O", 0.9869, 0.4833, 0.517], ["O", 0.622, 0.1299, 0.9737], ["O", 0.0312, 0.3869, 0.6267], ["O", 0.1424, 0.9738, 0.8383], ["Zr", 0.1078, 0.5924, 0.7986], ["O", 0.4974, 0.5946, 0.8165], ["O", 0.9026, 0.7411, 0.6911], ["O", 0.936, 0.7587, 0.8676], ["O", 0.9719, 0.1608, 0.656], ["Al", 0.2211, 0.5347, 0.9313], ["Zr", 0.4949, 0.0661, 0.8344], ["O", 0.057, 0.5789, 0.666], ["O", 0.94, 0.0165, 0.8586], ["O", 0.2264, 0.1845, 0.8829], ["O", 0.6553, 0.9883, 0.8449], ["Al", 0.2396, 0.1028, 0.8372], ["Al", 0.4077, 0.2636, 0.7722], ["O", 0.8773, 0.9243, 0.4791], ["O", 0.2765, 0.5889, 0.8051], ["O", 0.6106, 0.5767, 0.6649], ["Zr", 0.2684, 0.2376, 0.9364], ["O", 0.758, 0.7095, 0.6238], ["O", 0.3513, 0.138, 0.6353], ["Al", 0.1316, 0.8335, 0.7741], ["O", 0.4353, 0.1896, 0.7254], ["O", 0.1454, 0.1943, 0.9814], ["Zr", 0.8457, 0.8825, 0.5433], ["O", 0.1603, 0.7995, 0.671], ["O", 0.3046, 0.0489, 0.9477], ["Zr", 0.3842, 0.522, 0.768], ["O", 0.4923, 0.4007, 0.8787], ["O", 0.8188, 0.514, 0.665], ["O", 0.1101, 0.706, 0.5684], ["O", 0.6714, 0.4169, 0.9453], ["O", 0.6148, 0.1039, 0.488], ["Zr", 0.597, 0.3424, 0.8335], ["O", 0.2464, 0.3461, 0.6443], ["O", 0.4468, 0.6727, 0.7346], ["Zr", 0.6102, 0.1161, 0.7391], ["Al", 0.873, 0.9595, 0.7552], ["O", 0.9303, 0.3391, 0.9655], ["Zr", 0.6513, 0.0853, 0.9103], ["Al", 0.3403, 0.9436, 0.5496], ["O", 0.1582, 0.6107, 0.9779], ["O", 0.3214, 0.5181, 0.7015], ["O", 0.7834, 0.0602, 0.5531], ["Al", 0.7305, 0.561, 0.6194], ["O", 0.7702, 0.1249, 0.6353], ["O", 0.832, 0.5771, 0.9162], ["O", 0.6827, 0.7979, 0.6988], ["O", 0.6436, 0.9203, 0.6237], ["Al", 0.8582, 0.7148, 0.823], ["O", 0.7588, 0.3138, 0.8059], ["Al", 0.0797, 0.4241, 0.8786], ["Al", 0.2631, 0.8504, 0.8409], ["O", 0.5819, 0.1981, 0.8702], ["Zr", 0.2646, 0.9118, 0.6488], ["Zr", 0.4788, 0.5825, 0.5586], ["O", 0.8709, 0.5307, 0.5882], ["O", 0.0161, 0.0081, 0.9341], ["O", 0.5648, 0.6006, 0.9826], ["Al", 0.8483, 0.1248, 0.6835], ["Zr", 0.4358, 0.8499, 0.748], ["O", 0.8939, 0.9287, 0.6048], ["Zr", 0.4842, 0.4729, 0.9338], ["O", 0.5007, 0.997, 0.773], ["O", 0.6898, 0.8579, 0.5172], ["O", 0.3445, 0.5718, 0.9014], ["Al", 0.7048, 0.5862, 0.8848], ["O", 0.6925, 0.2817, 0.5261], ["Zr", 0.1478, 0.1922, 0.6539], ["Zr", 0.1228, 0.3193, 0.7747], ["O", 0.8667, 0.7166, 0.5256], ["O", 0.8634, 0.9813, 0.6989], ["O", 0.5073, 0.0039, 0.9028], ["Zr", 0.799, 0.8523, 0.6539], ["Al", 0.6626, 0.1401, 0.539], ["O", 0.9378, 0.3831, 0.8708], ["Al", 0.0511, 0.7145, 0.6918], ["Al", 0.1906, 0.6041, 0.5434], ["Al", 0.8451, 0.235, 0.7715], ["O", 0.1126, 0.4889, 0.747], ["O", 0.702, 0.5945, 0.7602], ["O", 0.0204, 0.9305, 0.5344], ["O", 0.2918, 0.3594, 0.7643], ["Al", 0.1769, 0.1373, 0.5418], ["O", 0.1248, 0.1619, 0.8033], ["O", 0.906, 0.1014, 0.7797], ["O", 0.6373, 0.4987, 0.582], ["O", 0.8243, 0.8363, 0.7912], ["O", 0.4935, 0.3895, 0.7835], ["O", 0.2047, 0.935, 0.5895], ["O", 0.5677, 0.0949, 0.6748], ["Al", 0.8635, 0.4246, 0.8217], ["O", 0.2472, 0.8553, 0.5185], ["O", 0.3924, 0.9536, 0.6974], ["O", 0.7821, 0.9886, 0.9343], ["O", 0.4274, 0.7683, 0.6519], ["O", 0.5493, 0.6708, 0.4958], ["O", 0.1868, 0.0447, 0.6766], ["O", 0.9162, 0.2545, 0.5604], ["O", 0.7291, 0.4519, 0.8593], ["O", 0.9215, 0.5749, 0.8131], ["Zr", 0.3712, 0.9083, 0.9181], ["O", 0.4146, 0.9321, 0.5982], ["Al", 0.947, 0.5074, 0.6364], ["O", 0.5214, 0.4607, 0.513], ["Al", 0.4374, 0.6419, 0.866], ["O", 0.7191, 0.6812, 0.841], ["Al", 0.557, 0.8016, 0.5212], ["O", 0.3602, 0.1742, 0.8132], ["O", 0.3903, 0.7822, 0.8621], ["Al", 0.6341, 0.069, 0.6263], ["O", 0.8102, 0.193, 0.907], ["O", 0.4361, 0.2762, 0.954], ["Zr", 0.1643, 0.4503, 0.6869], ["O", 0.1241, 0.0861, 0.4921], ["O", 0.7179, 0.9967, 0.7591], ["O", 0.3433, 0.9877, 0.8506], ["O", 0.1248, 0.4276, 0.8265], ["O", 0.5364, 0.7446, 0.573], ["O", 0.5802, 0.8029, 0.7866], ["O", 0.5627, 0.6114, 0.8987], ["Zr", 0.4466, 0.6116, 0.6709], ["Zr", 0.9154, 0.1144, 0.5942], ["O", 0.4624, 0.9183, 0.5104], ["O", 0.2119, 0.8517, 0.8997], ["O", 0.3228, 0.0969, 0.5466], ["O", 0.5695, 0.197, 0.7915], ["Al", 0.1301, 0.8449, 0.5553], ["Al", 0.4108, 0.1735, 0.5852], ["Zr", 0.8211, 0.3635, 0.9194], ["Al", 0.9591, 0.6528, 0.9068], ["Zr", 0.0484, 0.8904, 0.8913], ["Al", 0.0229, 0.0462, 0.8108], ["O", 0.1382, 0.76, 0.824], ["O", 0.2849, 0.8587, 0.7783], ["O", 0.0015, 0.7583, 0.9435], ["O", 0.7556, 0.5074, 0.5058], ["Al", 0.8969, 0.0666, 0.9089], ["O", 0.4265, 0.8106, 0.964], ["Zr", 0.045, 0.3621, 0.5614], ["O", 0.0906, 0.7108, 0.7463], ["Al", 0.3082, 0.4109, 0.5995], ["Zr", 0.7446, 0.6441, 0.7035], ["O", 0.7712, 0.2014, 0.7231]]}, "structure_after_r2scan": {"lattice_angstrom": [[11.771, 0.0, 0.0], [0.0, 11.771, 0.0], [0.0, 0.0, 31.627]], "sites_fractional": [["Al", 0.0201, 0.9694, 0.4788], ["In", 0.2079, 0.2212, 0.4611], ["Al", 0.0413, 0.521, 0.4668], ["In", 0.2565, 0.739, 0.4642], ["Al", 0.5193, 0.9993, 0.4674], ["In", 0.728, 0.2362, 0.4594], ["Al", 0.5321, 0.5359, 0.4661], ["In", 0.7792, 0.7742, 0.4598], ["As", 0.1099, 0.3751, 0.4167], ["As", 0.3851, 0.1243, 0.4242], ["As", 0.1174, 0.8667, 0.4198], ["As", 0.3942, 0.6256, 0.4173], ["As", 0.6094, 0.383, 0.4176], ["As", 0.8957, 0.1286, 0.4239], ["As", 0.6173, 0.8737, 0.4156], ["As", 0.8984, 0.623, 0.4201], ["Al", 0.9923, 0.2488, 0.372], ["In", 0.2505, 0.9984, 0.3744], ["Al", 0.003, 0.7511, 0.372], ["In", 0.2532, 0.5008, 0.3724], ["Al", 0.4959, 0.2501, 0.3731], ["In", 0.7584, 0.0085, 0.3741], ["Al", 0.5024, 0.7522, 0.3706], ["In", 0.7551, 0.5017, 0.3731], ["As", 0.1142, 0.125, 0.3257], ["As", 0.3858, 0.375, 0.3257], ["As", 0.1142, 0.625, 0.3257], ["As", 0.3858, 0.875, 0.3257], ["As", 0.6142, 0.125, 0.3257], ["As", 0.8858, 0.375, 0.3257], ["As", 0.6142, 0.625, 0.3257], ["As", 0.8858, 0.875, 0.3257], ["Al", 0.0, 0.0, 0.2791], ["In", 0.25, 0.25, 0.2791], ["Al", 0.0, 0.5, 0.2791], ["In", 0.25, 0.75, 0.2791], ["Al", 0.5, 0.0, 0.2791], ["In", 0.75, 0.25, 0.2791], ["Al", 0.5, 0.5, 0.2791], ["In", 0.75, 0.75, 0.2791], ["As", 0.1142, 0.375, 0.2326], ["As", 0.3858, 0.125, 0.2326], ["As", 0.1142, 0.875, 0.2326], ["As", 0.3858, 0.625, 0.2326], ["As", 0.6142, 0.375, 0.2326], ["As", 0.8858, 0.125, 0.2326], ["As", 0.6142, 0.875, 0.2326], ["As", 0.8858, 0.625, 0.2326], ["Al", 0.0, 0.25, 0.1861], ["In", 0.25, 0.0, 0.1861], ["Al", 0.0, 0.75, 0.1861], ["In", 0.25, 0.5, 0.1861], ["Al", 0.5, 0.25, 0.1861], ["In", 0.75, 0.0, 0.1861], ["Al", 0.5, 0.75, 0.1861], ["In", 0.75, 0.5, 0.1861], ["As", 0.1142, 0.125, 0.1396], ["As", 0.3858, 0.375, 0.1396], ["As", 0.1142, 0.625, 0.1396], ["As", 0.3858, 0.875, 0.1396], ["As", 0.6142, 0.125, 0.1396], ["As", 0.8858, 0.375, 0.1396], ["As", 0.6142, 0.625, 0.1396], ["As", 0.8858, 0.875, 0.1396], ["Al", 0.9966, 0.9989, 0.0913], ["In", 0.2557, 0.2457, 0.0942], ["Al", 0.9905, 0.5055, 0.0932], ["In", 0.2415, 0.7621, 0.0945], ["Al", 0.5016, 0.9951, 0.0916], ["In", 0.7522, 0.2487, 0.0916], ["Al", 0.5026, 0.4952, 0.0946], ["In", 0.7552, 0.748, 0.0899], ["As", 0.1079, 0.3742, 0.054], ["As", 0.3844, 0.1179, 0.0459], ["As", 0.1038, 0.8688, 0.041], ["As", 0.3933, 0.6392, 0.0566], ["As", 0.6019, 0.3614, 0.046], ["As", 0.895, 0.1302, 0.042], ["As", 0.6139, 0.8666, 0.0417], ["As", 0.8869, 0.6201, 0.0377], ["Al", 0.0169, 0.2666, 0.9973], ["In", 0.2101, 0.0325, 0.0022], ["Al", 0.0495, 0.7084, 0.9907], ["In", 0.2518, 0.5093, 0.0218], ["Al", 0.5129, 0.2166, 0.9943], ["In", 0.7447, 0.0094, 0.0005], ["Al", 0.4961, 0.7246, 0.997], ["In", 0.7086, 0.5129, 0.0006], ["O", 0.3972, 0.3042, 0.5742], ["O", 0.3987, 0.5208, 0.6133], ["O", 0.5624, 0.1201, 0.5809], ["Al", 0.664, 0.416, 0.5337], ["O", 0.1539, 0.6006, 0.4863], ["Al", 0.8692, 0.5614, 0.534], ["O", 0.0178, 0.9334, 0.7693], ["O", 0.1955, 0.4619, 0.5706], ["O", 0.1633, 0.3843, 0.9174], ["Al", 0.4123, 0.091, 0.6818], ["Al", 0.5184, 0.8302, 0.6144], ["O", 0.9424, 0.343, 0.778], ["O", 0.3186, 0.4522, 0.9648], ["Al", 0.6131, 0.6572, 0.7978], ["O", 0.1154, 0.2818, 0.7081], ["Al", 0.6784, 0.8999, 0.7997], ["O", 0.0757, 0.5678, 0.8954], ["O", 0.1626, 0.2694, 0.5252], ["O", 0.1004, 0.1445, 0.5903], ["O", 0.3393, 0.6176, 0.5329], ["O", 0.9904, 0.4745, 0.5168], ["O", 0.6198, 0.1284, 0.9732], ["O", 0.0325, 0.3809, 0.6274], ["O", 0.1381, 0.9728, 0.8376], ["Zr", 0.1018, 0.5911, 0.797], ["O", 0.4898, 0.5912, 0.8159], ["O", 0.9014, 0.7326, 0.6895], ["O", 0.9293, 0.7574, 0.8671], ["O", 0.9702, 0.1518, 0.6561], ["Al", 0.2129, 0.5314, 0.9301], ["Zr", 0.4907, 0.0637, 0.8339], ["O", 0.056, 0.572, 0.6658], ["O", 0.9356, 0.0142, 0.8583], ["O", 0.2281, 0.1844, 0.8832], ["O", 0.6491, 0.9848, 0.8435], ["Al", 0.2353, 0.1021, 0.8373], ["Al", 0.4038, 0.2592, 0.771], ["O", 0.879, 0.916, 0.4784], ["O", 0.2697, 0.5872, 0.8039], ["O", 0.6095, 0.5722, 0.6643], ["Zr", 0.2656, 0.2444, 0.9361], ["O", 0.7575, 0.7042, 0.6211], ["O", 0.3509, 0.1268, 0.6338], ["Al", 0.1253, 0.8328, 0.7742], ["O", 0.4284, 0.1829, 0.7241], ["O", 0.141, 0.1969, 0.9798], ["Zr", 0.8494, 0.871, 0.5427], ["O", 0.1602, 0.7897, 0.6695], ["O", 0.302, 0.0488, 0.9475], ["Zr", 0.3769, 0.5183, 0.7671], ["O", 0.4884, 0.3981, 0.8774], ["O", 0.8176, 0.5079, 0.6645], ["O", 0.116, 0.6936, 0.5676], ["O", 0.6672, 0.4183, 0.9429], ["O", 0.6166, 0.0965, 0.4869], ["Zr", 0.5916, 0.3409, 0.8318], ["O", 0.2459, 0.3341, 0.6432], ["O", 0.4385, 0.6696, 0.7331], ["Zr", 0.6054, 0.1127, 0.7382], ["Al", 0.8675, 0.9571, 0.7552], ["O", 0.9245, 0.3413, 0.9644], ["Zr", 0.6471, 0.0839, 0.9098], ["Al", 0.3429, 0.9344, 0.548], ["O", 0.1547, 0.6084, 0.9768], ["O", 0.3196, 0.509, 0.6999], ["O", 0.7857, 0.052, 0.5522], ["Al", 0.7309, 0.5555, 0.6191], ["O", 0.7677, 0.1169, 0.6348], ["O", 0.8255, 0.5759, 0.9154], ["O", 0.6829, 0.7876, 0.6983], ["O", 0.6415, 0.9119, 0.6238], ["Al", 0.8514, 0.7133, 0.8228], ["O", 0.752, 0.314, 0.803], ["Al", 0.071, 0.424, 0.8769], ["Al", 0.2572, 0.849, 0.8409], ["O", 0.5817, 0.1958, 0.8684], ["Zr", 0.266, 0.9002, 0.6474], ["Zr", 0.4819, 0.5731, 0.5579], ["O", 0.8731, 0.5231, 0.5882], ["O", 0.0125, 0.0073, 0.9336], ["O", 0.5581, 0.5969, 0.9812], ["Al", 0.8451, 0.1176, 0.6831], ["Zr", 0.4296, 0.8453, 0.7484], ["O", 0.8942, 0.9202, 0.6044], ["Zr", 0.4778, 0.4689, 0.9328], ["O", 0.4976, 0.9919, 0.7728], ["O", 0.6935, 0.8466, 0.5165], ["O", 0.3382, 0.5683, 0.901], ["Al", 0.6977, 0.5825, 0.8844], ["O", 0.693, 0.2727, 0.5259], ["Zr", 0.1465, 0.1812, 0.6541], ["Zr", 0.1176, 0.3169, 0.7743], ["O", 0.8742, 0.7075, 0.5255], ["O", 0.8597, 0.9744, 0.6986], ["O", 0.5029, 0.0037, 0.9021], ["Zr", 0.7985, 0.843, 0.6533], ["Al", 0.6641, 0.1302, 0.5382], ["O", 0.9302, 0.3817, 0.8685], ["Al", 0.0498, 0.7077, 0.691], ["Al", 0.1945, 0.5914, 0.5422], ["Al", 0.8402, 0.2341, 0.7699], ["O", 0.11, 0.486, 0.7453], ["O", 0.6951, 0.587, 0.7605], ["O", 0.0239, 0.917, 0.5334], ["O", 0.2865, 0.3551, 0.764], ["Al", 0.175, 0.1248, 0.5422], ["O", 0.118, 0.1624, 0.8045], ["O", 0.9006, 0.1007, 0.7792], ["O", 0.639, 0.49, 0.5821], ["O", 0.8179, 0.8335, 0.7906], ["O", 0.4883, 0.3874, 0.7814], ["O", 0.2044, 0.9249, 0.5886], ["O", 0.5644, 0.0883, 0.6743], ["Al", 0.8556, 0.4247, 0.8196], ["O", 0.2504, 0.8451, 0.5176], ["O", 0.3925, 0.9436, 0.6963], ["O", 0.7779, 0.9871, 0.9336], ["O", 0.4235, 0.7586, 0.6491], ["O", 0.5546, 0.6617, 0.4944], ["O", 0.1901, 0.0349, 0.6763], ["O", 0.9157, 0.2488, 0.5621], ["O", 0.7232, 0.4507, 0.8575], ["O", 0.9151, 0.5744, 0.8114], ["Zr", 0.3661, 0.9092, 0.9177], ["O", 0.4155, 0.9231, 0.5966], ["Al", 0.9466, 0.5004, 0.6366], ["O", 0.5253, 0.4523, 0.5123], ["Al", 0.4301, 0.6396, 0.8655], ["O", 0.7127, 0.6783, 0.8407], ["Al", 0.5598, 0.7924, 0.5198], ["O", 0.3543, 0.1696, 0.8116], ["O", 0.384, 0.7797, 0.861], ["Al", 0.6317, 0.0603, 0.6261], ["O", 0.8079, 0.1911, 0.906], ["O", 0.4375, 0.2761, 0.9527], ["Zr", 0.1626, 0.4408, 0.6855], ["O", 0.1226, 0.0771, 0.4918], ["O", 0.7132, 0.9938, 0.7582], ["O", 0.3387, 0.9861, 0.8504], ["O", 0.1184, 0.4273, 0.8253], ["O", 0.5366, 0.7361, 0.5714], ["O", 0.5755, 0.7971, 0.7854], ["O", 0.5554, 0.6084, 0.8976], ["Zr", 0.4446, 0.604, 0.6703], ["Zr", 0.9134, 0.1058, 0.5944], ["O", 0.4655, 0.9102, 0.5091], ["O", 0.2066, 0.8514, 0.8994], ["O", 0.3223, 0.0871, 0.5454], ["O", 0.5602, 0.1955, 0.7899], ["Al", 0.1335, 0.8323, 0.5544], ["Al", 0.4112, 0.1623, 0.5841], ["Zr", 0.8162, 0.3615, 0.9179], ["Al", 0.9524, 0.6522, 0.9064], ["Zr", 0.0431, 0.8888, 0.8909], ["Al", 0.0174, 0.0455, 0.8107], ["O", 0.1318, 0.758, 0.8235], ["O", 0.2782, 0.8574, 0.7779], ["O", 0.9971, 0.7563, 0.943], ["O", 0.76, 0.4975, 0.5063], ["Al", 0.8924, 0.0642, 0.9085], ["O", 0.4208, 0.8083, 0.9627], ["Zr", 0.0457, 0.3542, 0.5618], ["O", 0.0848, 0.7104, 0.7457], ["Al", 0.3113, 0.3994, 0.5992], ["Zr", 0.7426, 0.635, 0.7042], ["O", 0.7667, 0.1967, 0.7217]]}, "definitions": "The barrier for holes is the channel's valence edge less the insulator's, and that for electrons is the insulator's conduction edge less the channel's. By our own rule, the glass's valence edge passes over one filled level for every 20 anions, which in oxides usually puts it 0.2 to 0.7 eV under the highest, and with nitrogen can put it further. Its conduction edge passes over up to as many empty levels that are spread over fewer than ten atoms.", "run_times": ["r²SCAN and HSE06 on the channel's crystal in our DFT code (8 atoms): 322 s on 16 vCPUs (Intel Xeon).", "melt, quench and vibrations of the glass with PET-MAD, 6 runs (108 atoms): 985 to 3,198 s each on 4 vCPUs (AMD EPYC, Intel Xeon).", "r²SCAN relaxation of the glass in our DFT code, 6 runs (108 atoms): 69 to 282 s each on 16 vCPUs (AMD EPYC, Intel Xeon).", "levels of the glass in our DFT code, once with HSE06 and twice with dielectric-dependent PBE0, 6 runs (108 atoms): 236 to 320 s each on 16 vCPUs (AMD EPYC).", "melt and quench of the insulator on the channel with PET-MAD, 10 runs (254 atoms): 1,048 to 1,678 s each on 16 vCPUs (AMD EPYC).", "r²SCAN relaxation of the stack in our DFT code, 10 runs (254 atoms): 205 to 710 s each on 16 vCPUs (AMD EPYC, Intel Xeon)."]}